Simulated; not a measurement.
{"formula": "VW6Mo", "space_group": "P4/mmm", "property": "optical response and colour of a metal", "method": {"name": "r²SCAN", "program": "dft", "known_error": "In our tests on 21 metals, its reflectance near 633 nm missed the measured one by 4 percentage points in the median, but by 19 to 28 in copper, TiN and AuAl₂, and in an earlier test by 38 in VN."}, "notes": ["The spectrum is that of independent particles, without local fields or spin–orbit coupling. The free electrons' damping isn't calculated, but taken as 0.1 eV. The transitions between bands are smeared by 0.1 eV, and their lifetimes, which would smooth peaks and dips, are left out.", "A reflectance is a flat surface's at normal incidence, and the colour is that of its mirror reflection in daylight. They and ε are means over polarisations. The film is free-standing and has that mean ε, and the sunlight is AM1.5G. The sphere is far smaller than the wavelength, and a value for a range is a mean over photon energy.", "The lowest plasmon is taken as the first energy at which ε₁ rises through zero with an ε₂ under 2, or under 5 if that zero is sharp. The strongest peak of energy loss can lie far higher. Over 8 eV ε₁ often grazes zero, so the plasmon can be many eV wide, and another zero could have counted. Its energy hasn't been tested against measurement."], "structure": {"cell": {"a": 4.446, "c": 6.287}, "sites": [["V", "1a", 0, 0, 0], ["W", "1b", 0, 0, 0.5], ["W", "1c", 0.5, 0.5, 0], ["W", "4i", 0, 0.5, 0.2477], ["Mo", "1d", 0.5, 0.5, 0.5]], "relaxed_in": "r²SCAN", "starting_structure": "a calculated one from the Open Quantum Materials Database"}, "values": {"unscreened_plasma_energy_of_free_electrons_eV": 6.74, "least_unscreened_plasma_energy_over_polarisations_eV": 6.58, "polarisation_of_plasmon_and_onset": "none, as they are those of the mean ε", "lowest_plasmon_eV": 15.84, "interband_onset_eV": null, "reflectance_percent": {"450 nm": 52, "550 nm": 54, "633 nm": 57, "650 nm": 58}, "permittivity_at_633_nm": {"ε1": -0.33, "ε2": 24}, "interband_ε2": {"0.5 eV": 21, "0.75 eV": 24, "1 eV": 29, "1.25 eV": 32, "1.5 eV": 32, "2 eV": 23, "3 eV": 21, "5 eV": 24}, "plasmonic_quality_−ε1/ε2_at_633_nm": 0.01, "colour_CIELAB": {"L*": 79, "a*": 1, "b*": 2, "C*": 3}, "sunlight_absorbed_by_an_opaque_piece_percent": 38, "daylight_through_a_10_nm_film_percent": 19, "width_of_hyperbolic_range_eV": 0.0, "absorption_of_a_small_sphere_in_water_um2_per_um3": {"400 to 700 nm": 11, "700 to 1350 nm": 4.3}, "mean_interband_ε2_from_800_to_2500_nm": 28}, "ground_state": {"method": "r²SCAN", "program": "dft", "energy_above_hull_meV_per_atom": 1, "magnetic_order": "none"}, "notes_on_the_results": {"notes": ["The free electrons' plasma energy is 6.74 eV (6.8 across c and 6.6 along c). The mean ε₁ first rises through zero at 1.99 eV, but with an ε₂ of 24 that is too damped to count as a plasmon. The lowest zero that is sharp, or has little loss, is the plasmon at 15.84 eV.", "Up to 8 eV, the mean ε₂ of the transitions between bands has local peaks of 32 at 1.3 eV and 25 at 5.0 eV. It is already over 1 at 0.3 eV, the lowest energy that is looked at, so no onset is given. A clear window, in which it stays under 1 just above the plasmon, is looked for only where the plasmon lies under 5 eV.", "The absorption of a small sphere of it in water has no strong, clear peak between 0.5 and 5 eV, but rises to 22 μm² per μm³ by 5 eV. The sphere's plasmon needs ε₁ near −3.5 and a small ε₂."]}, "run_times": {"this_property": ["r²SCAN single point with independent-particle optics (8 atoms, 490 k-points, 78 empty bands, k·p interpolation between the k-points): 31 min on 4 vCPUs (AMD EPYC)."]}}